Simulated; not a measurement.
{"formula": "TiSi2O6", "space_group": "C2/c", "property": "point defect", "of": {"defect": "Nb on Ti's site"}, "method": {"name": "HSE06 supercell at one k-point, with the atoms held where r²SCAN left them after a search in PBEsol, and corrected for its size", "program": "VASP 6.6.1, with our DFT code for the band gap and the permittivities, and pydefect 0.10.1 for the correction"}, "notes": ["Charges from +1 to −1 were calculated, in a supercell of 72 atoms whose images lie 9.6 Å apart. There, at one mean-value k-point, away from Γ, VASP relaxed eleven defect structures with PBEsol, and then, with r²SCAN, the best at each charge that the defect held. A relaxation stops, often at its first step in the second functional, once it is predicted to gain under 4 meV more in the first or 8 meV in the second, and that gain is counted. One that runs out of steps may have up to 50 meV left. The size correction (after Kumagai and Oba) uses a static permittivity of 7.9 to 10.0 by axis.", "Where Nb has a partly filled d or f shell, its levels are less sure, since its structures and spins come from semilocal functionals, and a hybrid too can misplace such a shell.", "Each charge's spin was chosen at a k-point that splits degenerate levels, and in PBEsol unless another came close there, so a higher one may be the true one. Only the nearest neighbours are listed, so longer bonds may be left out.", "The remaining notes are on the crystal's structure and ground state.", "In a wide-gap oxide of Ti, V, Nb, Ta, Mo or W, the gap in r²SCAN is typically 0 to 15% below the measured edge of absorption, by our tests."], "caution": "Some of these results are doubtful; see the notes after them.", "structure": {"cell": {"a": 9.615, "b": 8.729, "c": 5.312, "beta": 109.93}, "sites": [["Ti", "4e", 0, 0.1083, 0.25], ["Si", "8f", 0.2017, 0.4164, 0.2499], ["O", "8f", 0.1166, 0.0697, 0.6332], ["O", "8f", 0.1397, 0.2422, 0.2226], ["O", "8f", 0.1419, 0.4931, 0.9574]], "relaxed_in": "r²SCAN", "starting_structure": "a calculated one from the Materials Project"}, "values": {"host_band_gap_eV": 5.21, "stable_charges": [1, 0, -1], "transition_levels": [{"charges": "+1/0", "above_valence_band_eV": 4.22, "below_conduction_band_eV": 1.0}, {"charges": "0/-1", "above_valence_band_eV": 5.08, "below_conduction_band_eV": 0.13}]}, "ground_state": {"method": "r²SCAN", "program": "our DFT code", "energy_above_hull_meV_per_atom": 24, "magnetic_order": "none"}, "notes_on_the_results": {"notes": ["VASP then ran HSE06 on three of the defect's structures and on the perfect cell, with the atoms held. Those are the states that were stable in r²SCAN or might become so, with any other spin that lay lowest in PBEsol but that neither of the two could hold, and the hybrid hasn't tested any other charge. The valence-band top is the perfect cell's highest level, moved by r²SCAN's step from its k-point to the true top, and the gap of 5.2 eV is HSE06's by our DFT code.", "As the Fermi level rises through the gap, the defect's charge goes from +1 to 0, then −1. (+1/0) lies 4.22 eV above the valence-band top and 1.00 eV below the conduction-band bottom. (0/−1) lies 5.08 eV above the valence-band top and 0.13 eV below the conduction-band bottom.", "Counting from the valence-band top, the study from r²SCAN's energies, in the same gap, has (+1/0) at 4.23 eV; (0/−1) at 5.01 eV.", "At a charge of +1, it has 6 O at 1.89 to 2.12 Å, where Ti had 6 O at 1.82 to 2.13 Å. At a charge of 0, with one unpaired electron and 78% of the atoms' spin on one Nb, it has 6 O at 1.91 to 2.14 Å, where Ti had 6 O at 1.82 to 2.13 Å. At a charge of −1, it has 6 O at 1.93 to 2.19 Å, where Ti had 6 O at 1.82 to 2.13 Å.", "At a charge of −1, HSE06 leaves a force of 0.8 eV/Å, net of any in the perfect cell, on an atom, so that state might gain up to some tenths of an eV by relaxing.", "In the study in r²SCAN, the last electron at a charge of −1 is bound hardly more deeply, if at all, than one that traps itself in the perfect crystal, which gains 0.75 eV with its self-interaction avoided. So it may belong or pass to the host, and that charge may not be stable. In such a compound of Ti, HSE06's gap may be too wide as well as too narrow, and the levels' depths err with it."], "on_the_method": {"known_error": "Twenty donors' levels were 0.13 eV from measured ones on average, but the eight deeper than 0.1 eV were 0.3 off and the worst 1.2."}}, "run_times": {"this_property": ["Our DFT code, r²SCAN single point (18 atoms, 48 k-points): 3 s on 16 vCPUs (AMD EPYC).", "Our DFT code, HSE06 single point with band energies (18 atoms, 30 k-points, bands at 3 k-points): 72 s on 16 vCPUs (Intel Xeon).", "Our DFT code, r²SCAN single point with band energies (18 atoms, 96 k-points, bands at 4 k-points): 2 s on one H100 GPU.", "Our DFT code, r²SCAN DFPT Γ-point phonons, permittivity and Born charges with their ground state (18 atoms, 48 k-points, further k-points of its own for the field's response): 4 s on one H100 GPU.", "pydefect, finite-size charge corrections, 12 runs: 2 to 3 s each on 4 vCPUs (AMD EPYC), summing to 34 s.", "Its runs, timed or not, include those on the perfect crystal, and the semilocal search for the defect's structures."]}}